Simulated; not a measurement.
{"formula": "Mg3ScS4", "space_group": "I4/mmm", "property": "electric field gradients and quadrupole couplings", "method": {"name": "r²SCAN", "program": "dft", "known_error": "In our tests on 74 crystals, none a known magnet or with a U, 83 quadrupole couplings lay typically 10% from the measured ones, but small ones can be far off, and in four salts with nearly degenerate d orbitals Fe's Mössbauer splittings were mostly 1.6 to 3 times too large."}, "notes": ["The gradients are for atoms at rest. Vzz is the tensor's principal value of largest size. A coupling is the size of eQVzz/h, for the isotope's tabulated quadrupole moment Q (Stone, IAEA, INDC(NDS)-0833, 2021). A site's number counts its element's sites in the structure's order.", "The gradients are those of the magnetic state, whose order, uneven filling of the orbitals or slight distortion can give a site a gradient or an asymmetry that the structure's symmetry forbids. Where it makes a site's atoms differ, the largest is given. An NQR line leaves out the hyperfine field of that order, which would split it."], "caution": "The crystal's structure or ground state is in some doubt; see the notes after the results.", "values": {"sites": {"Mg1": {"Vzz_1e21_V_per_m2": -0.2, "asymmetry": 0.0, "isotope": "25Mg", "quadrupole_coupling_size_MHz": 0.984, "highest_NQR_line_MHz": 0.295}, "Mg2": {"Vzz_1e21_V_per_m2": 0.22, "asymmetry": 0.0, "isotope": "25Mg", "quadrupole_coupling_size_MHz": 1.05, "highest_NQR_line_MHz": 0.315}, "Sc": {"Vzz_1e21_V_per_m2": 1.0, "asymmetry": 0.0, "Vzz_axis": "along c (towards a neighbouring S)", "isotope": "45Sc", "quadrupole_coupling_size_MHz": 5.32, "highest_NQR_line_MHz": 1.14}, "S1": {"Vzz_1e21_V_per_m2": -1.68, "asymmetry": 0.4, "isotope": "33S", "quadrupole_coupling_size_MHz": 2.82, "highest_NQR_line_MHz": 1.45}, "S2": {"Vzz_1e21_V_per_m2": -0.35, "asymmetry": 0.0, "isotope": "33S", "quadrupole_coupling_size_MHz": 0.588, "highest_NQR_line_MHz": 0.294}}}, "structure": {"cell": {"a": 5.202, "c": 10.502}, "sites": [["Mg", "2a", 0, 0, 0], ["Mg", "4d", 0, 0.5, 0.25], ["Sc", "2b", 0, 0, 0.5], ["S", "4c", 0, 0.5, 0], ["S", "4e", 0, 0, 0.2455]], "relaxed_in": "r²SCAN", "starting_structure": "a calculated one from the Alexandria database"}, "ground_state": {"method": "r²SCAN", "program": "dft", "energy_above_hull_meV_per_atom": 91, "magnetic_order": "antiferromagnetic"}, "notes_on_the_results": {"notes": ["At Mg1, Mg2, S1 and S2, a coarser mesh of k-points may change the gradient by up to a quarter, or by 0.04 × 10²¹ V/m² where it is small.", "The remaining notes are on the crystal's structure and ground state.", "Only some starts reach its moments, and DFT often gives such a metal moments that the real one lacks, so this one's may not be real."]}, "run_times": {"this_property": ["r²SCAN single point with electric field gradients, 2 runs (16 atoms, spin-polarised): 15 s (294 k-points) and 30 s (648 k-points) on 16 vCPUs (Intel Xeon)."]}}